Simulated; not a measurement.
{"formula": "Hf2S", "space_group": "P6_3/mmc", "property": "surface energy and work function", "of": {"face": "(1 0 -1 1)", "termination": "HfS, with Hf at 0.50 Å beneath it as cut"}, "method": {"name": "r²SCAN on a slab", "program": "dft", "known_error": "In our r²SCAN tests, work functions were 0.2 eV too low on average and up to 0.7 (37 faces of 16 crystals), and five elements' mean surface energies within 21% of measurement; compounds' are untested."}, "notes": ["The surface stress is rough: in our test on one face of a metal, it went from 0.8 to 1.9 N/m with the mesh and the thickness.", "The cut breaks 26.9 Hf–Hf (3.06 to 3.38 Å) and 9.8 Hf–S (2.63 Å) bonds per nm², for the two new faces together.", "The slab is bare and stoichiometric. A learned potential (PET-OMat) chose its cut and starting positions, from which r²SCAN relaxed it. A reconstruction may have been missed, and no other thickness was tried.", "The values leave out spin–orbit coupling."], "values": {"surface_energy_J_per_m2": 2.02, "work_function_eV": 4.12, "tensile_surface_stress_averaged_over_directions_N_per_m": 2.7, "outer_atoms_move_out_from_slab_middle_A": {"Hf": -0.08, "S": 0.13}}, "structure": {"cell": {"a": 3.381, "c": 11.739}, "sites": [["Hf", "4f", "1/3", "2/3", 0.1005], ["S", "2b", 0, 0, 0.25]], "relaxed_in": "r²SCAN", "starting_structure": "a calculated one from the Materials Project", "slab": {"atoms": 30, "thickness_A": 14.2, "surface_cell": {"a": 3.38, "b": 12.22, "gamma": 82.0}}}, "ground_state": {"method": "r²SCAN", "program": "dft", "energy_above_hull_meV_per_atom": 0, "magnetic_order": "none"}, "run_times": {"this_property": ["The learned potential PET-OMat, first guess at the structure, which DFT may not use (6 atoms): 7 s on 4 vCPUs (Intel Xeon).", "The learned potential PET-OMat, screening and relaxations of candidate slabs, 3 runs (at most 112 atoms): from 32 s (1 face) to 2.3 min (13 faces) on 16 vCPUs, summing to 3.4 min.", "r²SCAN relaxation in a fixed cell, 3 runs (cell with vacuum): from 78 s (12 atoms, 77 k-points, 5 steps) to 4.4 min (30 atoms, 33 k-points, 6 steps) on 16 vCPUs (AMD EPYC), summing to 9.9 min.", "r²SCAN single point, 4 runs: from 29 s (12 atoms, 160 k-points, cell with vacuum) to 3.5 min (30 atoms, 80 k-points, cell with vacuum) on 16 vCPUs, summing to 5.9 min.", "r²SCAN single point, 2 runs (6 atoms, 1,840 k-points): 2.0 to 3.2 min each on 4 vCPUs (Intel Xeon).", "Together these used 5.5 vCPU-hours.", "These runs were for 3 cuts of its faces together."]}}